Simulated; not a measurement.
{"formula": "Ca2Al2O5", "space_group": "Ima2", "property": "point defect", "of": {"defect": "Cr on Al's site", "site": ["Al", "4a", 0, 0, 0.4936]}, "method": {"name": "HSE06 supercell at one k-point, with the atoms relaxed from where r²SCAN left them after a search in PBEsol, and corrected for its size", "program": "VASP 6.6.1, with our DFT code for the band gap and the permittivities, and pydefect 0.10.1 for the correction", "known_error": "Twelve levels of V to Ni in five semiconductors, none an oxide or halide, lay 0.2 eV too near the valence band on average and up to 0.75; those tests had no relaxation in the hybrid."}, "notes": ["Only the nearest neighbours are listed, so longer bonds may be left out. An element's sites are numbered in the order in which the structure lists them.", "The remaining notes are on the crystal's structure and ground state.", "The measured crystal that matches it was made under high pressure, and may be only metastable at normal pressure.", "The gap in r²SCAN is typically 20 to 30% too narrow, by our tests."], "caution": "Some of these results are doubtful; see the notes after them.", "values": {"host_band_gap_eV": 5.35, "stable_charges": [1, 0, -1], "transition_levels": [{"charges": "+1/0", "above_valence_band_eV": 1.08, "below_conduction_band_eV": 4.27}, {"charges": "0/-1", "above_valence_band_eV": 4.24, "below_conduction_band_eV": 1.11}], "capture_of_a_carrier": {"charge_before": -1, "captures": "hole", "zero_phonon_line_eV": 4.24, "relaxation_energy_eV": 1.8, "mean_phonon_energy_meV": 60, "huang_rhys_factor": 30.0, "classical_barrier_to_nonradiative_capture_eV": 0.83, "emission_peak_if_radiative_eV": 2.44, "emission_width_at_300_K_eV": 0.85}}, "structure": {"cell": {"a": 14.374, "b": 5.404, "c": 5.228}, "sites": [["Ca", "8c", 0.1074, 0.0245, 0], ["Al", "4a", 0, 0, 0.4936], ["Al", "4b", 0.25, 0.5744, 0.0427], ["O", "4b", 0.25, 0.6365, 0.3791], ["O", "8c", 0.0104, 0.7477, 0.2447], ["O", "8c", 0.1412, 0.0562, 0.4792]], "relaxed_in": "r²SCAN", "starting_structure": "a measured one from the Crystallography Open Database"}, "ground_state": {"method": "r²SCAN", "program": "our DFT code", "energy_above_hull_meV_per_atom": 0, "magnetic_order": "none"}, "notes_on_the_results": {"notes": ["Charges from +3 to −1 were calculated, in a supercell of 90 atoms whose images lie 11.0 Å apart. There, at one mean-value k-point, away from Γ, VASP relaxed 99 defect structures with PBEsol, and then, with r²SCAN, the best at each charge that the defect held. A relaxation stops, often at its first step in the second functional, once it is predicted to gain under 4 meV more in the first or 8 meV in the second, and that gain is counted. One that runs out of steps may have up to 50 meV left. The size correction (after Kumagai and Oba) uses a static permittivity of 9.8 to 14.3 by axis. Each of two sites of Al had its own search through the charges. The numbers here are for the site Al1, on which the defect costs least in r²SCAN, to within 0.05 eV, at a charge of 0.", "VASP then relaxed the perfect cell and five of the defect's structures in HSE06, on the same lattice. The perfect cell's atoms moved by up to 0.01 Å, which gained 0.01 eV, and the defect's structures were given the same moves beforehand. The valence-band top is the perfect cell's highest level, moved by r²SCAN's step from its k-point to the true top. The gap of 5.35 eV is HSE06's by our DFT code on r²SCAN's structure, plus the 0.05 eV by which relaxing widened it at the cell's k-point.", "With r²SCAN, VASP also ran the states that are stable or nearly so in a larger supercell, of 216 atoms whose images lie 14.4 Å apart, but not every run there finished and came to rest. So they all keep the first cell's energies.", "As the Fermi level rises through the gap, the defect's charge goes from +1 to 0, then −1. (+1/0) lies 1.08 eV above the valence-band top and 4.27 eV below the conduction-band bottom. (0/−1) lies 4.24 eV above the valence-band top and 1.11 eV below the conduction-band bottom.", "Counting from the valence-band top, the study from r²SCAN's energies, in HSE06's gap of 5.30 eV on r²SCAN's structure, has (+2/+1) at 0.29 eV; (+1/0) at 1.49 eV; (0/−1) at 4.49 eV.", "At a charge of +1, with two unpaired electrons and 97% of the atoms' spin on one Cr, it has 6 O at 1.86 to 2.04 Å, where Al had 6 O at 1.88 to 2.06 Å. At a charge of 0, with three unpaired electrons and 96% of the atoms' spin on one Cr, it has 6 O at 1.94 to 2.07 Å, where Al had 6 O at 1.88 to 2.06 Å. At a charge of −1, with four unpaired electrons and 96% of the atoms' spin on one Cr, it has 4 O at 1.99 Å, where Al had 6 O at 1.88 to 2.06 Å (of which 2 O are now 2.44 Å away).", "The defect's own relaxation in HSE06 gained 0.11 eV at +3, 0.06 eV at +2, 0.01 eV at +1, 0.01 eV at 0 and 0.01 eV at −1.", "At a charge of −1 the defect can capture a hole from the valence-band top, which frees 4.24 eV. The atoms then move, by 2.8 amu^½ Å in mass-weighted distance, and give 1.80 eV to phonons, so the emission peaks at 2.44 eV. Of that relaxation, 0.45 eV is the correction for the cell's size, mostly for the ions' polarisation beyond it. The motion and its forces are only those within the cell. By the forces that set off that motion, the phonons' mean energy is 60 meV, and so the Huang–Rhys factor is 30. That makes the band 0.77 eV wide at half its height in the cold, and 0.85 eV at 300 K. The two states' parabolas cross 0.83 eV up, which is the classical barrier to capture without light. Any error in HSE06's gap passes into these energies. Stiff modes rule the phonons' mean energy, so the Huang–Rhys factor is a lower bound. This isn't the light of a transition within Cr's own d or f shells, which wasn't calculated. In our one test, HSE06 put the emission of C in GaN 0.6 eV too low.", "At a charge of +1 and −1 at least one starting structure didn't settle, or rearranged the whole cell, and is left out. Where Cr has a partly filled d or f shell, its levels are less sure, since its starting structures and spins come from semilocal functionals, and a hybrid too can misplace such a shell.", "The levels on the other site are only for information, and are from r²SCAN's energies, counted from HSE06's valence-band top. On Al2 it costs 1.43 eV more in mid-gap, and has (+2/+1) at 0.81 eV; (+1/0) at 2.38 eV; (0/−1) at 3.49 eV; (−1/−2) at 4.30 eV.", "HSE06 often makes so wide a gap too narrow, by a few tenths of an eV or, in the widest, by over 2 eV, so levels may lie further from one edge or both than is given, and one just inside the true gap may be missed."]}, "run_times": {"this_property": ["Our DFT code, r²SCAN single point (18 atoms, 72 k-points): 12 s on 4 vCPUs (AMD EPYC).", "Our DFT code, HSE06 single point with band energies (18 atoms, 32 k-points, bands at 2 k-points): 44 s on 16 vCPUs (AMD EPYC).", "Our DFT code, r²SCAN single point with band energies (18 atoms, 128 k-points, bands at 4 k-points): 16 s on 4 vCPUs (AMD EPYC).", "Our DFT code, r²SCAN DFPT Γ-point phonons, permittivity and Born charges with their ground state (18 atoms, 72 k-points, further k-points of its own for the field's response): 36 s on 16 vCPUs (AMD EPYC).", "pydefect, finite-size charge corrections, 87 runs: 2 to 4 s each on 4 vCPUs, summing to 4.0 min.", "Its runs, timed or not, include those on the perfect crystal, and the semilocal search for the defect's structures."]}}